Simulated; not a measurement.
{"formula": "Ca2LaTaO6", "space_group": "Pc", "property": "Raman spectrum", "method": {"name": "harmonic modes at Γ, from force constants, Born charges and Raman tensors by perturbation theory in r²SCAN, with Placzek's formula for a powder's areas at 532 nm and 300 K, off resonance", "program": "The DFT code, with our own scripts for the modes, their symmetries and their areas", "known_error": "In our tests on 40 insulators, half of 110 measured Raman lines were met within 1.4%, and nine in ten within 7%; the line of largest area was the one that is measured strongest in 8 of 10 crystals (whose spectra we took from memory), and no efficiency was set against a measured one."}, "notes": ["Strongest means of largest area. Widths aren't calculated, and a narrow line may stand taller.", "Only a few kinds of bond are examined in naming a mode's motion, so it may also stretch others.", "Polar modes are given at their transverse frequencies, with only the Raman area that is scattered within about 15 cm⁻¹ of those. Their longitudinal and oblique waves scatter at other frequencies, and are left out of the lines, the total and the shares.", "Stability away from Γ wasn't calculated.", "The values leave out spin–orbit coupling.", "The remaining notes are on the crystal's structure and ground state.", "In a wide-gap oxide of Ti, V, Nb, Ta, Mo or W, the gap in r²SCAN is typically 0 to 15% below the measured edge of absorption, by our tests."], "structure": {"cell": {"a": 5.661, "b": 5.901, "c": 9.926, "beta": 124.64}, "sites": [["Ca", "2a", 0, 0.1954, 0], ["Ca", "2a", 0.2287, 0.2478, 0.7458], ["La", "2a", 0.4611, 0.3029, 0.4909], ["Ta", "2a", 0.7268, 0.2476, 0.2435], ["O", "2a", 0.0669, 0.068, 0.2984], ["O", "2a", 0.3899, 0.4278, 0.1931], ["O", "2a", 0.4829, 0.0307, 0.6759], ["O", "2a", 0.6167, 0.2979, 0.0162], ["O", "2a", 0.8459, 0.1951, 0.4742], ["O", "2a", 0.9691, 0.4708, 0.8132]], "relaxed_in": "r²SCAN", "starting_structure": "a calculated one from the Materials Project"}, "values": {"lines_allowed_by_symmetry": 57, "strongest_line_cm-1": 753, "strongest_line_percent_of_area": 14, "strongest_line_efficiency_1e-9_per_cm_per_sr": 58, "total_efficiency_1e-9_per_cm_per_sr": 420, "lines": [{"frequency_cm-1": 71, "symmetry": "A″", "area_percent_of_strongest": "<1", "kinetic_energy_and_motion": "Ta 44%, La 35%, O 17%"}, {"frequency_cm-1": 82, "symmetry": "A′", "area_percent_of_strongest": 5, "kinetic_energy_and_motion": "Ta 37%, O 31%, La 17%"}, {"frequency_cm-1": 90, "symmetry": "A′", "area_percent_of_strongest": 10, "kinetic_energy_and_motion": "La 56%, O 25%, Ca 17%"}, {"frequency_cm-1": 103, "symmetry": "A″", "area_percent_of_strongest": "<1", "kinetic_energy_and_motion": "La 75%"}, {"frequency_cm-1": 114, "symmetry": "A′", "area_percent_of_strongest": 25, "kinetic_energy_and_motion": "La 38%, O 29%, Ca 21%"}, {"frequency_cm-1": 121, "symmetry": "A″", "area_percent_of_strongest": 5, "kinetic_energy_and_motion": "Ta 59%, O 19%; shifts TaO₆ groups"}, {"frequency_cm-1": 127, "symmetry": "A′", "area_percent_of_strongest": 29, "kinetic_energy_and_motion": "O 49%, La 25%, Ca 20%"}, {"frequency_cm-1": 131, "symmetry": "A″", "area_percent_of_strongest": 6, "kinetic_energy_and_motion": "O 57%, Ca 29%"}, {"frequency_cm-1": 138, "symmetry": "A′", "area_percent_of_strongest": 7, "kinetic_energy_and_motion": "Ta 37%, La 34%, Ca 20%"}, {"frequency_cm-1": 140, "symmetry": "A″", "area_percent_of_strongest": 3, "kinetic_energy_and_motion": "La 38%, Ta 33%, Ca 15%"}, {"frequency_cm-1": 151, "symmetry": "A′", "area_percent_of_strongest": 10, "kinetic_energy_and_motion": "O 40%, La 33%"}, {"frequency_cm-1": 154, "symmetry": "A″", "area_percent_of_strongest": 18, "kinetic_energy_and_motion": "La 59%, Ta 20%, O 17%"}, {"frequency_cm-1": 165, "symmetry": "A′", "area_percent_of_strongest": 7, "kinetic_energy_and_motion": "Ca 84%"}, {"frequency_cm-1": 171, "symmetry": "A″", "area_percent_of_strongest": 4, "kinetic_energy_and_motion": "Ca 75%"}, {"frequency_cm-1": 190, "symmetry": "A″", "area_percent_of_strongest": 12, "kinetic_energy_and_motion": "O 61%, Ca 24%; bends TaO₆ groups"}, {"frequency_cm-1": 193, "symmetry": "A″", "area_percent_of_strongest": 29, "kinetic_energy_and_motion": "O 56%, Ca 37%"}, {"frequency_cm-1": 202, "symmetry": "A″", "area_percent_of_strongest": 29, "kinetic_energy_and_motion": "Ca 60%, O 30%"}, {"frequency_cm-1": 217, "symmetry": "A″", "area_percent_of_strongest": 7, "kinetic_energy_and_motion": "Ca 55%, O 38%"}, {"frequency_cm-1": 230, "symmetry": "A′", "area_percent_of_strongest": 15, "kinetic_energy_and_motion": "O 53%, Ca 29%"}, {"frequency_cm-1": 232, "symmetry": "A′", "area_percent_of_strongest": 29, "kinetic_energy_and_motion": "Ca 45%, O 39%"}, {"frequency_cm-1": 238, "symmetry": "A′", "area_percent_of_strongest": 15, "kinetic_energy_and_motion": "O 43%, Ca 34%, Ta 22%"}, {"frequency_cm-1": 239, "symmetry": "A″", "area_percent_of_strongest": 2, "kinetic_energy_and_motion": "O 68%, Ca 26%"}, {"frequency_cm-1": 245, "symmetry": "A′", "area_percent_of_strongest": 11, "kinetic_energy_and_motion": "O 59%, Ca 29%"}, {"frequency_cm-1": 248, "symmetry": "A′", "area_percent_of_strongest": 10, "kinetic_energy_and_motion": "Ca 69%, O 25%"}, {"frequency_cm-1": 260, "symmetry": "A″", "area_percent_of_strongest": 5, "kinetic_energy_and_motion": "O 75%, Ca 18%; bends TaO₆ groups"}, {"frequency_cm-1": 267, "symmetry": "A″", "area_percent_of_strongest": 5, "kinetic_energy_and_motion": "O 60%, Ca 28%"}, {"frequency_cm-1": 278, "symmetry": "A′", "area_percent_of_strongest": 4, "kinetic_energy_and_motion": "Ca 54%, O 32%"}, {"frequency_cm-1": 279, "symmetry": "A′", "area_percent_of_strongest": 4, "kinetic_energy_and_motion": "O 61%, Ca 17%, Ta 17%; bends TaO₆ groups"}, {"frequency_cm-1": 287, "symmetry": "A″", "area_percent_of_strongest": 5, "kinetic_energy_and_motion": "O 49%, Ca 46%"}, {"frequency_cm-1": 289, "symmetry": "A″", "area_percent_of_strongest": 3, "kinetic_energy_and_motion": "O 60%, Ca 29%"}, {"frequency_cm-1": 298, "symmetry": "A″", "area_percent_of_strongest": 5, "kinetic_energy_and_motion": "Ca 55%, O 30%"}, {"frequency_cm-1": 301, "symmetry": "A′", "area_percent_of_strongest": 8, "kinetic_energy_and_motion": "O 93%; turns TaO₆ groups"}, {"frequency_cm-1": 327, "symmetry": "A′", "area_percent_of_strongest": 5, "kinetic_energy_and_motion": "O 67%, Ca 26%"}, {"frequency_cm-1": 329, "symmetry": "A″", "area_percent_of_strongest": 2, "kinetic_energy_and_motion": "O 72%, Ca 19%; bends TaO₆ groups"}, {"frequency_cm-1": 332, "symmetry": "A′", "area_percent_of_strongest": 4, "kinetic_energy_and_motion": "O 60%, Ca 30%"}, {"frequency_cm-1": 353, "symmetry": "A′", "area_percent_of_strongest": 2, "kinetic_energy_and_motion": "O 60%, Ca 30%; bends TaO₆ groups"}, {"frequency_cm-1": 374, "symmetry": "A′", "area_percent_of_strongest": 29, "kinetic_energy_and_motion": "O 97%; bends TaO₆ groups"}, {"frequency_cm-1": 377, "symmetry": "A″", "area_percent_of_strongest": 5, "kinetic_energy_and_motion": "O 70%, Ca 16%; bends TaO₆ groups"}, {"frequency_cm-1": 400, "symmetry": "A″", "area_percent_of_strongest": 9, "kinetic_energy_and_motion": "O 95%; bends TaO₆ groups"}, {"frequency_cm-1": 423, "symmetry": "A′", "area_percent_of_strongest": 57, "kinetic_energy_and_motion": "O 100%; bends TaO₆ groups"}, {"frequency_cm-1": 429, "symmetry": "A′", "area_percent_of_strongest": 30, "kinetic_energy_and_motion": "O 93%; bends TaO₆ groups"}, {"frequency_cm-1": 430, "symmetry": "A″", "area_percent_of_strongest": 47, "kinetic_energy_and_motion": "O 98%; bends TaO₆ groups"}, {"frequency_cm-1": 436, "symmetry": "A′", "area_percent_of_strongest": 43, "kinetic_energy_and_motion": "O 98%; bends TaO₆ groups"}, {"frequency_cm-1": 445, "symmetry": "A″", "area_percent_of_strongest": 8, "kinetic_energy_and_motion": "O 89%; bends TaO₆ groups"}, {"frequency_cm-1": 484, "symmetry": "A″", "area_percent_of_strongest": 2, "kinetic_energy_and_motion": "O 99%; bends TaO₆ groups"}, {"frequency_cm-1": 495, "symmetry": "A′", "area_percent_of_strongest": 5, "kinetic_energy_and_motion": "O 98%; stretches Ta–O antisymmetrically"}, {"frequency_cm-1": 499, "symmetry": "A″", "area_percent_of_strongest": 3, "kinetic_energy_and_motion": "O 97%; stretches Ta–O antisymmetrically"}, {"frequency_cm-1": 510, "symmetry": "A′", "area_percent_of_strongest": 8, "kinetic_energy_and_motion": "O 98%; stretches Ta–O antisymmetrically"}, {"frequency_cm-1": 524, "symmetry": "A″", "area_percent_of_strongest": 6, "kinetic_energy_and_motion": "O 93%; stretches Ta–O antisymmetrically"}, {"frequency_cm-1": 540, "symmetry": "A′", "area_percent_of_strongest": 10, "kinetic_energy_and_motion": "O 100%; stretches Ta–O antisymmetrically"}, {"frequency_cm-1": 544, "symmetry": "A′", "area_percent_of_strongest": 3, "kinetic_energy_and_motion": "O 96%; stretches Ta–O antisymmetrically"}, {"frequency_cm-1": 554, "symmetry": "A″", "area_percent_of_strongest": 1, "kinetic_energy_and_motion": "O 95%; stretches Ta–O antisymmetrically"}, {"frequency_cm-1": 567, "symmetry": "A′", "area_percent_of_strongest": 9, "kinetic_energy_and_motion": "O 100%; stretches Ta–O antisymmetrically"}, {"frequency_cm-1": 573, "symmetry": "A″", "area_percent_of_strongest": 3, "kinetic_energy_and_motion": "O 98%; stretches Ta–O antisymmetrically"}, {"frequency_cm-1": 633, "symmetry": "A″", "area_percent_of_strongest": 1, "kinetic_energy_and_motion": "O 98%; stretches Ta–O antisymmetrically"}, {"frequency_cm-1": 753, "symmetry": "A′", "area_percent_of_strongest": 100, "kinetic_energy_and_motion": "O 100%; stretches Ta–O symmetrically"}, {"frequency_cm-1": 754, "symmetry": "A″", "area_percent_of_strongest": 2, "kinetic_energy_and_motion": "O 100%; stretches Ta–O symmetrically"}], "optical_modes_by_where_symmetry_allows_them": {"Raman and infrared": "28A′ + 29A″"}, "mean_electronic_permittivity": 4.11}, "ground_state": {"method": "r²SCAN", "program": "dft", "energy_above_hull_meV_per_atom": 0, "magnetic_order": "none"}, "notes_on_the_results": {"notes": ["In the vibration at 753 cm⁻¹, with the largest move of an atom taken as 0.1 Å, the first-order changes of length include +0.08 to +0.10 Å for Ta–O (1.98 to 2.01 Å long, and changing most at 1.98), −0.09 to 0.00 Å for Ca–O (2.26 to 2.62 Å long, and changing most at 2.26) and −0.05 to 0.00 Å for La–O (2.36 to 2.76 Å long, and changing most at 2.39).", "For the three strongest lines, the sites with at least 15% of the kinetic energy are: O1 (22%), O2 (20%) and O3 (16%) in the A′ line at 753 cm⁻¹; O5 (25%), O3 (20%), O6 (19%) and O4 (15%) in the A′ line at 423 cm⁻¹; O2 (29%), O5 (21%), O4 (21%) and O6 (16%) in the A″ line at 430 cm⁻¹. An element's sites are numbered in the structure's order."]}, "run_times": {"this_property": ["r²SCAN DFPT Γ-point phonons, permittivity and Born charges with their ground state (20 atoms, 36 k-points, further k-points of its own for the field's response): 2.3 min on 4 vCPUs (AMD EPYC 9R45).", "r²SCAN DFPT Raman tensors and χ⁽²⁾ with their ground state (20 atoms, 18 k-points, further k-points of its own for the field's response): 64 s on 16 vCPUs (AMD EPYC).", "Together these used 26 vCPU-minutes."]}}